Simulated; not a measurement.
{"title": "the first reaction of H₂O₂ near the C–Si dimer bond of (*Si)₂(*SiH)CH, on Si(100)-(2×1), with one H on each dimer atom", "sort": "an etchant's first reaction at a bond", "process": "chemical etching, by neutral molecules or atoms in a vacuum, with no ions, light or solvent", "equation": "the surface + H₂O₂(g) → H₂O (near the surface, with no covalent bond to it) + O (on its neighbour Si48), with the surface's Si36–Si48 parted", "notation": "A star marks an atom that is bound to the rest of the solid, a dot a dangling bond, and (g) one molecule or atom in the gas.", "surface": "Si(100)-(2×1), with one H on each dimer atom. C took the place of the reacting Si atom.", "molecules": ["H₂O₂, hydrogen peroxide"], "method": {"slab": "The slab was cut from the bulk crystal, with 7 atomic layers and an H-capped back. The lowest 2 layers and their H are held. For this record DFT relaxed all but the 32 held atoms of the slab's 80 (Si₅₅CH₂₄), in a periodic cell of 10.87 by 10.87 Å at 90° (1.18 nm²) that is 25 Å high.", "dft": "Plane-wave PAW DFT, with a cutoff of 540 eV (around which the plane waves fade out), a 2×2 mesh of k-points shifted from Γ by 0.5 and 0.5 of a step, Gaussian smearing of 0.01 eV and a dipole correction. Each gas is one molecule in a box, at the same cutoff. Structures were converged on r²SCAN+rVV10's own forces, to 0.03 eV/Å unless a doubt says otherwise, by our optimiser, in which a learned potential only chooses the next point. Each energy is then a single point with a search for lower electronic states, magnetic ones included. The values in HSE06-D3(BJ), rev-vdW-DF2 and RPBE are such single points on r²SCAN+rVV10's structures, and not those methods' own minima or saddles. RPBE has no dispersion term, so can put a state that dispersion binds, as it does a large adsorbed molecule, far too high.", "search": "Paths were searched with the potential PET-MAD (PET-MAD-S 1.6, learned from r²SCAN without spin), with D3(BJ) added. From 3 choices of reacting atoms it relaxed 149 poses with the bonds half made, tried to climb from 24 of them to saddles, and drove the bonds from 10 other starts, and found 29 paths, repeats included. The choices were of these sorts: end on; side on. 5 of the lowest paths were then tried in DFT. The record gives one that runs downhill from the gas if there is one, and otherwise the lowest, preferring those without side reactions. Each saddle has a negative curvature in DFT, and was followed down on both sides. A lower path, or another reaction altogether, may exist. Any barrier between the gas and the path's start wasn't searched for in DFT. Beside those counts, a second search from 40 new starts, with another learned potential, offered DFT no further path. Paths that begin after some other reaction were refused.", "clusters": "A value “on a cluster” is the slab's in HSE06-D3(BJ), plus the named method's less HSE06-D3(BJ)'s on CH22O2Si12, which is cut from each structure around the reacting atoms, with H on its 16 cut bonds. A gas is its own cluster. Those runs are the DFT code's, all-electron and scalar-relativistic, with the functionals in x2c-TZVPPall with added diffuse functions, and with no counterpoise correction. Whatever the cluster leaves out, such as most of a molecule's binding by dispersion, stays the hybrid's. As a test of the cut, the change from r²SCAN+rVV10 to HSE06-D3(BJ) in the reaction energy differs by 0.02 eV between cluster and slab, or 1% of that value.", "zero_point_terms": "They are harmonic, from the vibrations of 11 atoms at and around the reacting bonds, with all the others held.", "warnings": "The optimiser's points go through the program's interface for dynamics, which can warn of a trajectory's energy whenever the search jumps to an unrelated structure. A real change of electronic state at a given structure shows against its single point, and is then listed as a doubt."}, "known_errors": ["Where 17 saddles from the same search were set against experiments, mostly for small molecules on silicon and metals, r²SCAN+rVV10's energy from the gas was off by 0.38 eV on average (70% of their mean size), and too low in 16. Against seven measured activation energies of eliminations from silanes, halodisilanes and germanes in the gas, r²SCAN+rVV10 with zero-point terms was off by 0.18 eV on average (8%), and missed our mark on the changes between like reactions (0.28 eV off, or about 100% of their mean size). On those molecules ωB97M-V (7%) and CCSD(T) (5%) met our marks. The highest step of one atom's removal didn't predict the measured activation energies of eight whole etches of Si and SiO₂, and missed our mark. Three of those, all by halogens or their atoms, had a stage for which no path to a stable product was found, and the other five were off by 0.8 eV on average (about 80%).", "In a random 44 steps with a whole barrier, a harder search from another seed moved that by a mean 0.04 eV (3%), and lowered no highest saddle by over 0.05 eV, but in two it found only a barrier 0.3 or 0.5 eV (5 or 48%) higher. Of eight with a partial or stray path, it lowered one by 1.05 eV (75% of those barriers' mean). Of 11 with no barrier, it gave a saddle in one. ", "Energies are electronic ones, extrapolated to no smearing, with no zero-point, thermal or entropy terms and no spin–orbit coupling. They hold for this slab and coverage, and the slab's size wasn't varied for this case.", "Only this bond was searched, so the etchant may react more easily at another. "], "doubts": ["This is the flat monohydride, whereas a wafer that was last cleaned in HF is rougher and richer in H.", "Some of these results are doubtful; see the notes after them."], "reacting_bonds": {"mechanism_searched": "A search for the cleavage of just this bond found no path from the whole etchant and surface. So this one asked only for one O–O bond's parting beside it, and the equation tells what followed.", "how_the_search_began": "end on", "bonds_to_break": ["O81–O82"], "pairs_that_the_search_drew_together": ["C49–O81"]}, "outcome": "One saddle was found on the path.", "values": [{"quantity": "barrier", "definition": "The energy of the saddle less that of the path's start.", "eV": {"r²SCAN+rVV10": 0.56, "HSE06-D3(BJ)": 0.95, "rev-vdW-DF2": 0.42, "RPBE": 0.6, "ωB97M-V on a cluster": null}, "agreement": "The slab's 3 methods with dispersion span 0.53 eV, or 95% of r²SCAN+rVV10's value.", "zero_point_term_to_add_eV": {"r²SCAN+rVV10": -0.06}}, {"quantity": "saddle's energy from the gas", "definition": "The energy of the saddle less that of the reactants apart. It's negative where the saddle lies below the gas's level.", "eV": {"r²SCAN+rVV10": 0.17, "HSE06-D3(BJ)": 0.61, "rev-vdW-DF2": 0.07, "RPBE": 0.68, "ωB97M-V on a cluster": null}, "agreement": "The slab's 3 methods with dispersion agree on the sign, and span 0.54 eV, or 318% of r²SCAN+rVV10's value. RPBE, without dispersion, has the same sign as r²SCAN+rVV10.", "zero_point_term_to_add_eV": {"r²SCAN+rVV10": -0.02}}, {"quantity": "reverse barrier", "definition": "The energy of the saddle less that of the path's end.", "eV": {"r²SCAN+rVV10": 2.37, "HSE06-D3(BJ)": 2.51, "rev-vdW-DF2": 2.24, "RPBE": 2.09, "ωB97M-V on a cluster": null}, "agreement": "The slab's 3 methods with dispersion span 0.27 eV, or 11% of r²SCAN+rVV10's value.", "zero_point_term_to_add_eV": {"r²SCAN+rVV10": -0.02}}, {"quantity": "largest rise", "definition": "Each method's own largest rise from one state to a later one, between the reactants and the products, among the states that it calculated. In r²SCAN+rVV10 it's from the path's start to the saddle.", "eV": {"r²SCAN+rVV10": 0.56, "HSE06-D3(BJ)": 0.95, "rev-vdW-DF2": 0.42, "RPBE": 0.68, "ωB97M-V on a cluster": null}, "agreement": "The slab's 3 methods with dispersion span 0.53 eV, or 95% of r²SCAN+rVV10's value.", "zero_point_term_to_add_eV": {"r²SCAN+rVV10": -0.06}}, {"quantity": "adsorption energy", "definition": "The energy of the path's start less that of the reactants apart. It's negative where the gas binds, before it reacts. Only places near the reacting sites were searched.", "eV": {"r²SCAN+rVV10": -0.39, "HSE06-D3(BJ)": -0.34, "rev-vdW-DF2": -0.35, "RPBE": 0.08, "ωB97M-V on a cluster": -0.37}, "agreement": "The slab's 3 methods with dispersion agree on the sign, and span 0.05 eV, or 13% of r²SCAN+rVV10's value. RPBE, without dispersion, has the opposite sign to r²SCAN+rVV10.", "zero_point_term_to_add_eV": {"r²SCAN+rVV10": 0.04}}, {"quantity": "reaction energy", "definition": "The energy of the path's end less that of the reactants apart. It's negative where the step releases energy. The product is the minimum in which this path ends, and may not be the lowest.", "eV": {"r²SCAN+rVV10": -2.2, "HSE06-D3(BJ)": -1.91, "rev-vdW-DF2": -2.17, "RPBE": -1.41, "ωB97M-V on a cluster": -2.02}, "agreement": "The slab's 3 methods with dispersion agree on the sign, and span 0.29 eV, or 13% of r²SCAN+rVV10's value. RPBE, without dispersion, has the same sign as r²SCAN+rVV10.", "zero_point_term_to_add_eV": {"r²SCAN+rVV10": 0.0}}], "rate_constants": {"about": "log₁₀ of rates in s⁻¹ over one saddle at one site, by harmonic transition-state theory. Each takes its method's energies, and r²SCAN+rVV10's quantum vibrations of the atoms that the zero-point terms cover, with those under 50 cm⁻¹ raised to that. The spread is that of the methods with dispersion. It isn't the whole error, since tunnelling, other paths, anharmonic motion and the other atoms' entropy are left out. None is given where a barrier is too low for the theory, or from a molecule that the method binds by under 3kT. They haven't been checked against measurements, and aren't rates of growth or etching.", "tables": [{"of": "From the gas over the saddle. It's for a free site and an ideal gas at 1 Torr, and holds while adsorbed molecules mostly desorb again. None is given where they would mostly fill the site.", "rates": [{"celsius": 25, "log10_per_second": {"r²SCAN+rVV10": -0.8, "HSE06-D3(BJ)": -8.1, "rev-vdW-DF2": 0.9, "RPBE": -9.3}, "spread_in_decades": 9.0}, {"celsius": 250, "log10_per_second": {"r²SCAN+rVV10": 0.6, "HSE06-D3(BJ)": -3.6, "rev-vdW-DF2": 1.6, "RPBE": -4.3}, "spread_in_decades": 5.2}, {"celsius": 600, "log10_per_second": {"r²SCAN+rVV10": 1.5, "HSE06-D3(BJ)": -1.0, "rev-vdW-DF2": 2.1, "RPBE": -1.4}, "spread_in_decades": 3.1}]}, {"of": "From the path's start over the saddle. The molecule can desorb instead, so this doesn't rank gases by how readily they react.", "rates": [{"celsius": 25, "log10_per_second": {"r²SCAN+rVV10": 3.3, "HSE06-D3(BJ)": -3.2, "rev-vdW-DF2": 5.7, "RPBE": null}, "spread_in_decades": 8.9}, {"celsius": 250, "log10_per_second": {"r²SCAN+rVV10": 7.0, "HSE06-D3(BJ)": 3.3, "rev-vdW-DF2": 8.4, "RPBE": null}, "spread_in_decades": 5.1}, {"celsius": 600, "log10_per_second": {"r²SCAN+rVV10": 9.1, "HSE06-D3(BJ)": 6.8, "rev-vdW-DF2": 9.9, "RPBE": null}, "spread_in_decades": 3.1}]}, {"of": "Backwards from the path's end over the saddle.", "rates": [{"celsius": 25, "log10_per_second": {"r²SCAN+rVV10": -27.1, "HSE06-D3(BJ)": -29.5, "rev-vdW-DF2": -24.9, "RPBE": -22.4}, "spread_in_decades": 4.6}, {"celsius": 250, "log10_per_second": {"r²SCAN+rVV10": -9.9, "HSE06-D3(BJ)": -11.3, "rev-vdW-DF2": -8.7, "RPBE": -7.2}, "spread_in_decades": 2.6}, {"celsius": 600, "log10_per_second": {"r²SCAN+rVV10": -0.8, "HSE06-D3(BJ)": -1.6, "rev-vdW-DF2": 0.0, "RPBE": 0.8}, "spread_in_decades": 1.6}]}]}, "notes": ["ωB97M-V on a cluster gave no energy for the saddle. A closed shell or a doublet on the cluster can't stand for the slab's spin."], "states": {"about": "All of these are r²SCAN+rVV10's, unless a key names another method. An atom's number is its place in the cell, and a bonded neighbour is any atom within about 1.3 times the sum of the covalent radii, which at a saddle can be a mere contact. Energies count from the surface before the step, with any arriving gas far away. An imaginary wavenumber is from DFT's curvature along a direction that the optimiser's model gave, so its size is a lower limit. Stiff vibrations are the harmonic ones above 1300 cm⁻¹, of the atoms around the reacting bonds alone. Bader's charges are left out where their basins were doubtful, and on a slab with covalent bonds between like atoms, where their signs can mislead. Löwdin's are on another scale, and are too positive by the electrons that their orbitals miss, as their mean shows. A slab's gap and edges are those of the whole thin slab at its k-points, surface states and underside included, so they aren't the material's own. Those points omit Γ, so they can overstate even the slab's gap, and serve only to compare states. Where a molecule has no bound empty level, its LUMO is a state of its box. The dipole is the whole cell's, and is positive where its positive end is on top.", "in_order": [{"state": "the surface before the step", "is": "a minimum", "stiff_vibrations_per_cm": [2156, 3009], "bonded_neighbours_Å": {"C49": "H73 1.10, Si48 1.96, Si41 1.96, Si52 1.98"}, "loewdin_charges_e": {"C49": -0.81, "mean of all atoms": 0.04}, "gap_eV": {"r²SCAN+rVV10": 1.64, "HSE06-D3(BJ)": 2.08}, "band_edges_from_the_vacuum_eV": {"r²SCAN+rVV10": {"highest_filled": -5.19, "lowest_empty": -3.55}, "HSE06-D3(BJ)": {"highest_filled": -5.43, "lowest_empty": -3.35}}, "dipole_e_Å": 0.09}, {"state": "the arriving gas", "is": "a molecule of H₂O₂", "lengths_Å": {"O81–O82": 1.45}, "stiff_vibrations_per_cm": [1335, 1441, 3755, 3759], "bonded_neighbours_Å": {"O81": "H83 0.97, O82 1.45", "O82": "H84 0.97, O81 1.45"}, "loewdin_charges_e": {"O81": -0.36, "O82": -0.36, "mean of all atoms": 0.04}, "homo_lumo_gap_eV": {"r²SCAN+rVV10": 5.96, "HSE06-D3(BJ)": 7.36}}, {"state": "the path's start", "is": "a minimum", "energy_eV": -0.39, "lengths_Å": {"O81–O82": 1.45, "C49–O81": 3.24}, "stiff_vibrations_per_cm": [1338, 1434, 2155, 3033, 3595, 3732], "bonded_neighbours_Å": {"C49": "H73 1.10, Si48 1.95, Si41 1.96, Si52 1.97", "O81": "H83 0.97, O82 1.45", "O82": "H84 0.97, O81 1.45"}, "loewdin_charges_e": {"C49": -0.81, "O81": -0.35, "O82": -0.35, "mean of all atoms": 0.04}, "gap_eV": {"r²SCAN+rVV10": 1.63, "HSE06-D3(BJ)": 2.07}, "dipole_e_Å": 0.19}, {"state": "the saddle", "is": "a saddle", "energy_eV": 0.17, "lengths_Å": {"O81–O82": 1.72, "C49–O81": 2.7}, "imaginary_wavenumber_per_cm": 592, "stiff_vibrations_per_cm": [2161, 2991, 3664, 3715], "bonded_neighbours_Å": {"C49": "H73 1.10, Si48 1.95, Si41 1.95, Si52 1.95", "O81": "H83 0.97, Si48 1.96", "O82": "H84 0.97"}, "loewdin_charges_e": {"C49": -0.83, "O81": -0.41, "O82": -0.46, "mean of all atoms": 0.04}, "gap_eV": {"r²SCAN+rVV10": 0.69, "HSE06-D3(BJ)": 1.08}, "dipole_e_Å": -0.03, "other_bonds_since_the_reactants": "Si48–O81 formed"}, {"state": "the path's end", "is": "a minimum", "energy_eV": -2.2, "lengths_Å": {"O81–O82": 2.62, "C49–O81": 2.85}, "stiff_vibrations_per_cm": [1639, 2157, 2933, 2970, 3851], "bonded_neighbours_Å": {"C49": "H73 1.10, Si52 1.94, Si41 1.94, Si48 1.97", "O81": "Si48 1.58", "O82": "H84 0.96, H83 1.00"}, "loewdin_charges_e": {"C49": -0.86, "O81": -0.84, "O82": -0.74, "mean of all atoms": 0.04}, "gap_eV": {"r²SCAN+rVV10": 0.65, "HSE06-D3(BJ)": 1.06}, "dipole_e_Å": -0.19, "other_bonds_since_the_reactants": "Si48–O81 and O82–H83 formed, and Si36–Si48 and O81–H83 parted"}]}, "structures": {"about": "Positions in Å of the reacting groups and the atoms that hold them, with the vacuum along +z. The minima and saddles are r²SCAN+rVV10's. The slab is periodic in its plane, so two bonded atoms may be printed a cell apart.", "the path's start": "Si41 4.05 6.48 13.71; Si48 1.67 4.11 13.72; C49 3.26 4.90 14.54; Si52 4.64 3.51 14.77; H73 2.98 5.18 15.56; O81 0.55 5.60 16.17; O82 1.46 6.39 16.98; H83 0.09 5.09 16.85; H84 1.05 7.27 16.87", "the saddle": "Si41 4.09 6.46 13.72; Si48 1.66 4.17 13.95; C49 3.35 4.88 14.60; Si52 4.71 3.49 14.78; H73 3.13 5.17 15.63; O81 0.77 5.41 15.17; O82 1.14 5.67 16.83; H83 -0.13 5.08 15.36; H84 1.04 6.63 16.78", "the path's end": "Si41 4.09 6.48 13.75; Si48 1.41 4.60 14.45; C49 3.35 4.89 14.58; Si52 4.67 3.47 14.72; H73 3.29 5.19 15.64; O81 0.75 5.61 15.47; O82 2.44 7.55 15.92; H83 1.74 6.84 15.87; H84 2.43 7.88 16.82"}, "notes_on_the_results": {"doubts": ["By the path's end, Si36–Si48 and O81–H83 parted too. The search didn't ask for that, and the energies include it."]}, "run_times": ["r²SCAN+rVV10 relaxation, with the learned potential PET-MAD choosing the steps, 9 runs (80 to 84 atoms): 37 to 145 s each on 16 vCPUs (AMD EPYC, Intel Xeon).", "r²SCAN+rVV10 single point, with a search for lower electronic states, 15 runs (80 to 84 atoms): 73 to 201 s each on 16 vCPUs (AMD EPYC, Intel Xeon, Intel Xeon Platinum 8488C).", "search for the step's paths with the learned potential PET-MAD and D3(BJ), 2 runs (84 atoms): 3,057 to 3,438 s each on 16 vCPUs (AMD EPYC, Intel Xeon).", "starts for a second search with the learned potential PET-MAD and D3(BJ), 2 runs (84 atoms): 187 to 248 s each on 8 vCPUs (AMD EPYC, Intel Xeon).", "searches for saddles and their ends with a learned potential, and not DFT, 2 runs (84 atoms): 381 to 516 s each on one shared H100.", "search for the lowest product with the learned potential PET-MAD and D3(BJ) (84 atoms): 389 s on 16 vCPUs (AMD EPYC).", "r²SCAN+rVV10 relaxation of a molecule in the DFT code, with the learned potential PET-MAD choosing the steps (4 atoms): 34 s on 8 vCPUs (Intel Xeon).", "r²SCAN+rVV10 single point of a molecule in the DFT code, with a search for lower electronic states (4 atoms): 22 s on 8 vCPUs (AMD EPYC).", "rev-vdW-DF2 single point of a molecule in the DFT code, with a search for lower electronic states (4 atoms): 14 s on 8 vCPUs (AMD EPYC).", "RPBE single point of a molecule in the DFT code, with a search for lower electronic states (4 atoms): 11 s on 8 vCPUs (AMD EPYC).", "HSE06-D3(BJ) single point of a molecule in the DFT code, with a search for lower electronic states (4 atoms): 21 s on 8 vCPUs (AMD EPYC).", "ωB97M-V single point of a molecule in the DFT code, with a search for lower electronic states (4 atoms): 61 s on 8 vCPUs (AMD EPYC).", "rev-vdW-DF2 single point, with a search for lower electronic states, 2 runs (80 to 84 atoms): 55 to 63 s each on 16 vCPUs (AMD EPYC, Intel Xeon).", "RPBE single point, with a search for lower electronic states, 2 runs (80 to 84 atoms): 29 to 48 s each on 16 vCPUs (AMD EPYC 9R45, Intel Xeon).", "HSE06-D3(BJ) single point, with a search for lower electronic states, 2 runs (80 to 84 atoms): 273 to 472 s each on 16 vCPUs (AMD EPYC, Intel Xeon).", "ωB97M-V single point, with a search for lower electronic states, 2 runs (80 to 84 atoms): 1,246 to 1,815 s each on 16 vCPUs (AMD EPYC, Intel Xeon).", "r²SCAN+rVV10 force constants by finite differences in the DFT code, 6 runs (80 to 84 atoms): 567 to 2,335 s each on 16 vCPUs (AMD EPYC 9755, Intel Xeon Platinum 8488C).", "r²SCAN+rVV10 force constants by finite differences in the DFT code (4 atoms): 80 s on 8 vCPUs (AMD EPYC).", "r²SCAN+rVV10 search for saddles and their ends in the DFT code, with the learned potential PET-MAD choosing the steps, 2 runs (84 atoms): 1,271 to 4,921 s each on 16 vCPUs (AMD EPYC, Intel Xeon).", "rev-vdW-DF2 single points on 3 structures in the DFT code, with a search for lower electronic states (84 atoms): 406 s on 16 vCPUs (Intel Xeon).", "RPBE single points on 3 structures in the DFT code, with a search for lower electronic states (84 atoms): 189 s on 16 vCPUs (AMD EPYC).", "HSE06-D3(BJ) single points on 3 structures in the DFT code, with a search for lower electronic states (84 atoms): 68 s on one H100.", "single points of a molecule or a capped cluster in HSE06-D3(BJ), ωB97M-V, r²SCAN+rVV10, in a triple-zeta basis, in the DFT code, 4 runs (4 to 37 atoms): 7 to 209 s each on 8 vCPUs (AMD EPYC, Intel Xeon).", "search for open lines to the bond with the learned potential PET-MAD and D3(BJ) (84 atoms): 691 s on 16 vCPUs (AMD EPYC).", "search for an intact product with the learned potential PET-MAD and D3(BJ) (84 atoms): 394 s on 16 vCPUs (Intel Xeon)."]}